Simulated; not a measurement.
{"title": "HCl splitting its H–Cl bond over GaF and NH, on GaN(10-10), with one F on each top Ga and one H on each top N", "sort": "a cation's further halogenation", "process": "chemical etching, by neutral molecules or atoms in a vacuum, with no ions, light or solvent", "equation": "*GaF + *NH + HCl(g) → *GaF–Cl + *NH–H", "notation": "A star marks an atom that is bound to the rest of the solid, a dot a dangling bond, and (g) one molecule or atom in the gas. A cation is written with every halogen that touches it, shared ones included, and without its other anions, so that isn't its valence.", "surface": "GaN(10-10), with one F on each top Ga and one H on each top N.", "molecules": ["HCl, hydrogen chloride"], "series": [{"series": "A molecule parts over two of the surface's atoms (the proton's relay: none; the surface: GaN(10-10), with one F on each top Ga and one H on each top N; the site: 1; the cation's halogens: F; the atoms to which its halves are drawn: Ga and NH)", "what_changes": "the etchant", "here": "HCl"}, {"series": "A molecule parts over two of the surface's atoms (the etchant: HCl; the proton's relay: none; the cation's halogens: F; the atoms to which its halves are drawn: a cation and NH)", "what_changes": "the surface and its site", "here": "GaN(10-10), with one F on each top Ga and one H on each top N; site 1, Ga and NH"}], "method": {"slab": "The slab was cut from the bulk crystal, with 4 bilayers and the same ending on its back. That and the lowest 2 bilayers are held. The best arrangements from annealing with the learned potential PET-MAD-S were at most 0.01 eV lower in DFT. For this record DFT relaxed all but the 60 held atoms of the slab's 120 (Ga₄₈N₄₈H₁₂F₁₂), in a periodic cell of 10.85 by 10.35 Å at 118° (0.99 nm²) that is 27.5 Å high. The cell's sides and the held atoms' places were set beforehand, with our DFT code, another plane-wave PAW code.", "dft": "Plane-wave PAW DFT in VASP 6.6.1, with a cutoff of 500 eV, the Γ point alone, Gaussian smearing of 0.01 eV and a dipole correction. Each gas is one molecule in a box, at the same cutoff. The PAW datasets are VASP's Cl_h, F_GW_new, Ga_d, H_GW and N_GW_new, whose projectors are applied in real space on slabs. Structures were converged on r²SCAN+rVV10's own forces, to 0.03 eV/Å unless a doubt says otherwise, by our optimiser, in which a learned potential only chooses the next point. Each energy is then a single point from a fresh start, with its total moment held at a whole number. Where a closed shell on a slab had orbitals that polarise easily, or a narrow gap, a start with opposed moments was tried too, and a triplet if that won, if the gap was narrow or, in r²SCAN+rVV10, if one atom had filled and empty levels close together. A molecule with a small gap was tried at other total moments. Other methods began from r²SCAN+rVV10's moments, and on a slab kept an open shell's total. The lowest state is given, and that search can miss a lower one. The values in HSE06-D3(BJ), rev-vdW-DF2 and RPBE are such single points on r²SCAN+rVV10's structures, and not those methods' own minima or saddles. RPBE has no dispersion term, so can put a state that dispersion binds, as it does a large adsorbed molecule, far too high. Short launches in RPBE start each run, seed its spins, and print the charges of r²SCAN+rVV10's orbitals, which they then hold still. Their energies and forces, of which VASP can warn, aren't used. HSE06's exact exchange is on VASP's coarser grid (PRECFOCK = Fast), which by an estimate puts about 1% of such cases off by 0.02 to 0.05 eV, or over 10% of a small value.", "search": "Paths were searched with the potential PET-MAD (PET-MAD-S 1.6, learned from r²SCAN without spin), with D3(BJ) added. From 4 choices of reacting atoms it relaxed 96 poses with the bonds half made, tried to climb from 5 of them to saddles, and drove the bonds from 10 other starts, and found 13 paths, repeats included. The choices were of these sorts: over two bonded atoms; over two atoms that aren't bonded. 5 of the lowest paths were then tried in DFT. The record gives one that runs downhill from the gas if there is one, and otherwise the lowest, preferring those without side reactions. Each saddle has a negative curvature in DFT, and was followed down on both sides. A lower path, or another reaction altogether, may exist. Any barrier between the gas and the path's start wasn't searched for in DFT. Beside those counts, a second search from 26 new starts, with another learned potential, offered DFT two further paths. The path that is given came from it.", "zero_point_terms": "They are harmonic, from the vibrations of 10 atoms at and around the reacting bonds, with all the others held. DFT's are from central differences of 0.03 Å, which soften the turning of an X–H, so that a free H₂'s or HF's reads up to about 200i cm⁻¹. "}, "known_errors": ["This sort of step hasn't been checked against measurements. Where 17 saddles from the same search were set against experiments, mostly for small molecules on silicon and metals, r²SCAN+rVV10's energy from the gas was off by 0.38 eV on average (70% of their mean size), and too low in 16. These checks, and any counts of repeated searches, are from calculations in our DFT code, another code. The quickest 26 of 28 steps that were searched afresh in both codes had the same sort of outcome, though in one a search found only a part of the path. Their r²SCAN+rVV10 barriers and other energies differed by a mean 0.018 eV (under 2%), and by at most 0.05 eV but for two reaction energies (0.13 and 0.28 eV), whose searches probably found different products. The other 2 weren't compared.", "In a random 44 steps with a whole barrier, a harder search from another seed moved that by a mean 0.04 eV (3%), and lowered no highest saddle by over 0.05 eV, but in two it found only a barrier 0.3 or 0.5 eV (5 or 48%) higher. Of eight with a partial or stray path, it lowered one by 1.05 eV (75% of those barriers' mean). Of 11 with no barrier, it gave a saddle in one. ", "Energies are electronic ones, extrapolated to no smearing, with no zero-point, thermal or entropy terms and no spin–orbit coupling. They hold for this slab and coverage, and the slab's size wasn't varied for this case."], "reacting_bonds": {"mechanism_searched": "The molecule's Cl goes to Ga. Its H goes to NH.", "site_and_mechanism": "over two bonded atoms", "bonds_to_form": ["Ga85–Cl121", "N91–H122"], "bonds_to_break": ["Cl121–H122"], "bonds_free_to_break_or_stay": ["Ga85–N91"]}, "outcome": "One saddle was found on the path.", "values": [{"quantity": "barrier", "definition": "The energy of the saddle less that of the path's start.", "eV": {"r²SCAN+rVV10": 1.89, "HSE06-D3(BJ)": 2.03, "rev-vdW-DF2": 1.9, "RPBE": 2.18}, "agreement": "The slab's 3 methods with dispersion span 0.14 eV, or 7% of r²SCAN+rVV10's value.", "zero_point_term_to_add_eV": {"r²SCAN+rVV10": -0.06}}, {"quantity": "saddle's energy from the gas", "definition": "The energy of the saddle less that of the reactants apart. It's negative where the saddle lies below the gas's level.", "eV": {"r²SCAN+rVV10": 1.39, "HSE06-D3(BJ)": 1.55, "rev-vdW-DF2": 1.48, "RPBE": 2.15}, "agreement": "The slab's 3 methods with dispersion agree on the sign, and span 0.16 eV, or 12% of r²SCAN+rVV10's value. RPBE, without dispersion, has the same sign as r²SCAN+rVV10.", "zero_point_term_to_add_eV": {"r²SCAN+rVV10": -0.02}}, {"quantity": "reverse barrier", "definition": "The energy of the saddle less that of the path's end.", "eV": {"r²SCAN+rVV10": 0.52, "HSE06-D3(BJ)": 0.59, "rev-vdW-DF2": 0.47, "RPBE": 0.48}, "agreement": "The slab's 3 methods with dispersion span 0.12 eV, or 23% of r²SCAN+rVV10's value.", "zero_point_term_to_add_eV": {"r²SCAN+rVV10": -0.17}}, {"quantity": "adsorption energy", "definition": "The energy of the path's start less that of the reactants apart. It's negative where the gas binds, before it reacts. Only places near the reacting sites were searched.", "eV": {"r²SCAN+rVV10": -0.5, "HSE06-D3(BJ)": -0.48, "rev-vdW-DF2": -0.42, "RPBE": -0.03}, "agreement": "The slab's 3 methods with dispersion agree on the sign, and span 0.08 eV, or 16% of r²SCAN+rVV10's value.", "zero_point_term_to_add_eV": {"r²SCAN+rVV10": 0.04}}, {"quantity": "reaction energy", "definition": "The energy of the path's end less that of the reactants apart. It's negative where the step releases energy. The product is the minimum in which this path ends, and may not be the lowest.", "eV": {"r²SCAN+rVV10": 0.87, "HSE06-D3(BJ)": 0.95, "rev-vdW-DF2": 1.01, "RPBE": 1.68}, "agreement": "The slab's 3 methods with dispersion agree on the sign, and span 0.14 eV, or 16% of r²SCAN+rVV10's value. RPBE, without dispersion, has the same sign as r²SCAN+rVV10.", "zero_point_term_to_add_eV": {"r²SCAN+rVV10": 0.15}}, {"quantity": "reaction energy to the lowest product found"}], "rate_constants": {"about": "log₁₀ of rates in s⁻¹ over one saddle at one site, by harmonic transition-state theory. Each takes its method's energies, and r²SCAN+rVV10's quantum vibrations of the atoms that the zero-point terms cover, with those under 50 cm⁻¹ raised to that. The spread is that of the methods with dispersion. It isn't the whole error, since tunnelling, other paths, anharmonic motion and the other atoms' entropy are left out. None is given where a barrier is too low for the theory, or from a molecule that the method binds by under 3kT. They haven't been checked against measurements, and aren't rates of growth or etching.", "tables": [{"of": "From the gas over the saddle. It's for a free site and an ideal gas at 1 Torr, and holds while adsorbed molecules mostly desorb again. None is given where they would mostly fill the site.", "rates": [{"celsius": 25, "log10_per_second": {"r²SCAN+rVV10": -20.8, "HSE06-D3(BJ)": -23.5, "rev-vdW-DF2": -22.4, "RPBE": -33.8}, "spread_in_decades": 2.7}, {"celsius": 250, "log10_per_second": {"r²SCAN+rVV10": -11.0, "HSE06-D3(BJ)": -12.5, "rev-vdW-DF2": -11.9, "RPBE": -18.3}, "spread_in_decades": 1.5}, {"celsius": 600, "log10_per_second": {"r²SCAN+rVV10": -5.6, "HSE06-D3(BJ)": -6.5, "rev-vdW-DF2": -6.2, "RPBE": -10.0}, "spread_in_decades": 0.9}]}, {"of": "From the path's start over the saddle. The molecule can desorb instead, so this doesn't rank gases by how readily they react.", "rates": [{"celsius": 25, "log10_per_second": {"r²SCAN+rVV10": -19.3, "HSE06-D3(BJ)": -21.7, "rev-vdW-DF2": -19.6, "RPBE": null}, "spread_in_decades": 2.4}, {"celsius": 250, "log10_per_second": {"r²SCAN+rVV10": -6.2, "HSE06-D3(BJ)": -7.6, "rev-vdW-DF2": -6.4, "RPBE": null}, "spread_in_decades": 1.4}, {"celsius": 600, "log10_per_second": {"r²SCAN+rVV10": 0.7, "HSE06-D3(BJ)": -0.1, "rev-vdW-DF2": 0.7, "RPBE": null}, "spread_in_decades": 0.8}]}, {"of": "Backwards from the path's end over the saddle.", "rates": [{"celsius": 25, "log10_per_second": {"r²SCAN+rVV10": 6.8, "HSE06-D3(BJ)": 5.6, "rev-vdW-DF2": 7.6, "RPBE": 7.6}, "spread_in_decades": 2.0}, {"celsius": 250, "log10_per_second": {"r²SCAN+rVV10": 9.5, "HSE06-D3(BJ)": 8.8, "rev-vdW-DF2": 10.0, "RPBE": 9.9}, "spread_in_decades": 1.2}, {"celsius": 600, "log10_per_second": {"r²SCAN+rVV10": 11.0, "HSE06-D3(BJ)": 10.5, "rev-vdW-DF2": 11.3, "RPBE": 11.2}, "spread_in_decades": 0.8}]}]}, "states": {"about": "All of these are r²SCAN+rVV10's, unless a key names another method. An atom's number is its place in the cell, and a bonded neighbour is any atom within about 1.3 times the sum of the covalent radii, which at a saddle can be a mere contact. Energies count from the surface before the step, with any arriving gas far away. An imaginary wavenumber is from DFT's curvature along a direction that the optimiser's model gave, so its size is roughly a lower limit. Stiff vibrations are the harmonic ones above 1300 cm⁻¹, of the atoms around the reacting bonds alone. A slab's gap and edges are those of the whole thin slab at its k-points, surface states and underside included, so they aren't the material's own. Where a molecule has no bound empty level, its LUMO is a state of its box. The dipole is the whole cell's, and is positive where its positive end is on top. Bader's charges are from VASP's smooth valence density, in basins that critic2 found, and in tests lay up to 0.23 e from those of our DFT code (about 6% of Si's, and 10% of H's). ", "in_order": [{"state": "the surface before the step", "is": "a minimum", "lengths_Å": {"Ga85–N91": 1.94}, "stiff_vibrations_per_cm": [3362], "bonded_neighbours_Å": {"Ga85": "F97 1.78, N91 1.94, N79 1.94, N81 1.94", "N91": "H103 1.03, Ga85 1.94, Ga74 1.94, Ga76 1.94"}, "bader_charges_e": {"Ga85": 1.75, "N91": -1.53}, "gap_eV": {"r²SCAN+rVV10": 2.89, "HSE06-D3(BJ)": 3.85}, "band_edges_from_the_vacuum_eV": {"r²SCAN+rVV10": {"highest_filled": -8.09, "lowest_empty": -5.2}, "HSE06-D3(BJ)": {"highest_filled": -8.71, "lowest_empty": -4.86}}, "dipole_e_Å": -0.02}, {"state": "the arriving gas", "is": "a molecule of HCl", "lengths_Å": {"Cl121–H122": 1.28}, "stiff_vibrations_per_cm": [2979], "bonded_neighbours_Å": {"Cl121": "H122 1.28", "H122": "Cl121 1.28"}, "bader_charges_e": {"Cl121": -0.3, "H122": 0.3}, "homo_lumo_gap_eV": {"r²SCAN+rVV10": 7.79, "HSE06-D3(BJ)": 8.3}}, {"state": "the path's start", "is": "a minimum", "energy_eV": -0.5, "lengths_Å": {"Ga85–Cl121": 3.95, "N91–H122": 3.46, "Cl121–H122": 1.29, "Ga85–N91": 1.94}, "stiff_vibrations_per_cm": [2830, 3352], "bonded_neighbours_Å": {"Ga85": "F97 1.78, N91 1.94, N81 1.94, N79 1.94", "N91": "H103 1.03, Ga74 1.94, Ga85 1.94, Ga76 1.94", "Cl121": "H122 1.29", "H122": "Cl121 1.29"}, "bader_charges_e": {"Ga85": 1.75, "N91": -1.54, "Cl121": -0.34, "H122": 0.37, "sum over the atoms from the gas": 0.03}, "gap_eV": {"r²SCAN+rVV10": 2.9, "HSE06-D3(BJ)": 3.86}, "dipole_e_Å": 0.01}, {"state": "the saddle", "is": "a saddle", "energy_eV": 1.39, "lengths_Å": {"Ga85–Cl121": 2.54, "N91–H122": 1.23, "Cl121–H122": 1.59, "Ga85–N91": 2.29}, "angles_deg": {"H122–Cl121–Ga85": 54, "N91–Ga85–Cl121": 71, "Cl121–H122–N91": 172, "Ga85–N91–H122": 63}, "imaginary_wavenumber_per_cm": 502, "stiff_vibrations_per_cm": [1620, 2869], "bonded_neighbours_Å": {"Ga85": "F97 1.81, N81 1.94, N79 1.97, N91 2.29, Cl121 2.54", "N91": "H103 1.06, H122 1.23, Ga76 1.97, Ga74 1.99, Ga85 2.29", "Cl121": "H122 1.59, Ga85 2.54", "H122": "N91 1.23, Cl121 1.59"}, "bader_charges_e": {"Ga85": 1.76, "N91": -1.57, "Cl121": -0.54, "H122": 0.45, "sum over the atoms from the gas": -0.1}, "gap_eV": {"r²SCAN+rVV10": 2.9, "HSE06-D3(BJ)": 3.86}, "dipole_e_Å": -0.09}, {"state": "the path's end", "is": "a minimum", "energy_eV": 0.87, "lengths_Å": {"Ga85–Cl121": 2.22, "N91–H122": 1.03, "Cl121–H122": 1.98, "Ga85–N91": 2.96}, "stiff_vibrations_per_cm": [1653, 3017, 3250], "bonded_neighbours_Å": {"Ga85": "F97 1.84, N79 1.98, N81 1.98, Cl121 2.22", "N91": "H122 1.03, H103 1.05, Ga74 1.93, Ga76 1.94", "Cl121": "Ga85 2.22", "H122": "N91 1.03"}, "bader_charges_e": {"Ga85": 1.71, "N91": -1.5, "Cl121": -0.55, "H122": 0.46, "sum over the atoms from the gas": -0.09}, "gap_eV": {"r²SCAN+rVV10": 2.9, "HSE06-D3(BJ)": 3.86}, "dipole_e_Å": -0.11}]}, "structures": {"about": "Positions in Å of the reacting groups and the atoms that hold them, with the vacuum along +z. The minima and saddles are r²SCAN+rVV10's. The slab is periodic in its plane, so two bonded atoms may be printed a cell apart.", "the path's start": "Ga74 -4.95 9.11 15.87; Ga76 -2.15 10.62 15.87; N79 -3.40 6.26 15.82; N81 -0.61 7.78 15.82; Ga85 -2.29 7.56 16.75; N91 -3.22 9.26 16.74; F97 -1.92 6.85 18.34; H103 -3.36 9.56 17.71; Cl121 -1.88 10.11 19.74; H122 -2.52 11.21 19.51", "the saddle": "Ga74 -4.97 9.07 15.83; Ga76 -2.13 10.64 15.85; N79 -3.40 6.29 15.85; N81 -0.63 7.76 15.91; Ga85 -2.21 7.38 16.97; N91 -3.29 9.40 16.85; F97 -2.22 6.13 18.27; H103 -3.80 10.00 17.55; Cl121 -1.54 8.81 18.97; H122 -2.58 9.21 17.83", "the path's end": "Ga74 -5.01 9.11 15.83; Ga76 -2.12 10.66 15.86; N79 -3.37 6.30 15.91; N81 -0.61 7.71 15.93; Ga85 -2.04 7.07 17.15; N91 -3.46 9.65 16.85; F97 -2.25 5.65 18.29; H103 -3.81 10.30 17.58; Cl121 -1.79 8.38 18.92; H122 -3.02 8.99 17.49"}, "run_times": ["search for the step's paths with the learned potential PET-MAD and D3(BJ) (122 atoms): 1,000 s on 16 vCPUs (AMD EPYC).", "starts for a second search with the learned potential PET-MAD and D3(BJ) (122 atoms): 258 s on 8 vCPUs (AMD EPYC).", "searches for saddles and their ends with a learned potential, and not DFT (122 atoms): 32 s on one shared H100.", "single points on a second search's paths with the learned potential PET-MAD and D3(BJ) (122 atoms): 52 s on 4 vCPUs (AMD EPYC).", "r²SCAN+rVV10 relaxation in VASP, with the learned potential PET-MAD choosing the steps, 4 runs (120 to 122 atoms): 261 to 1,509 s each on 32 vCPUs (AMD EPYC).", "r²SCAN+rVV10 single point in VASP, after a rough start in RPBE, 7 runs (120 to 122 atoms): 302 to 510 s each on 32 vCPUs (AMD EPYC, Intel Xeon).", "r²SCAN+rVV10 relaxation of a molecule in VASP, with the learned potential PET-MAD choosing the steps (2 atoms): 57 s on 8 vCPUs (AMD EPYC).", "r²SCAN+rVV10 single point of a molecule in VASP, after a rough start in RPBE (2 atoms): 91 s on 8 vCPUs (AMD EPYC).", "r²SCAN+rVV10 search for saddles and their ends in VASP, with the learned potential PET-MAD choosing the steps (122 atoms): 11,840 s on 32 vCPUs (AMD EPYC).", "rev-vdW-DF2 single point in VASP, after a rough start in RPBE, 5 runs (120 to 122 atoms): 245 to 380 s each on 16 vCPUs (AMD EPYC).", "RPBE single point in VASP, after a rough start in RPBE, 5 runs (120 to 122 atoms): 235 to 343 s each on 16 vCPUs (AMD EPYC, Intel Xeon).", "HSE06-D3(BJ) single point in VASP, after a rough start in RPBE, 5 runs (120 to 122 atoms): 696 to 1,140 s each on 32 vCPUs (AMD EPYC, Intel Xeon).", "rev-vdW-DF2 single point of a molecule in VASP, after a rough start in RPBE (2 atoms): 48 s on 8 vCPUs (AMD EPYC).", "RPBE single point of a molecule in VASP, after a rough start in RPBE (2 atoms): 26 s on 8 vCPUs (AMD EPYC).", "HSE06-D3(BJ) single point of a molecule in VASP, after a rough start in RPBE (2 atoms): 37 s on 8 vCPUs (AMD EPYC).", "r²SCAN+rVV10 force constants by finite differences in VASP, 4 runs (120 to 122 atoms): 5,413 to 7,590 s each on 32 vCPUs (AMD EPYC).", "r²SCAN+rVV10 force constants by finite differences in VASP (2 atoms): 359 s on 8 vCPUs (AMD EPYC)."]}